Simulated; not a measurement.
{"material": "amorphous Hf₅₇Ta₂₉Zr₁₄ oxide", "family": "optical oxide films and glasses", "design": {"base": "Hf", "second": "Ta", "second_percent": 29, "third": "Zr", "third_percent": 14, "fourth": null, "fourth_percent": 0}, "nominal_atomic_percent": {"Hf": 18.12, "O": 68.2, "Ta": 9.22, "Zr": 4.45}, "method": "One cell of this glass, which learned potentials quenched from the melt and DFT then relaxed. One cell's values scatter about the glass's. Springs kept the hot anions from pairing. So fast a quench leaves more disorder than a real glass has, and the composition may really crystallise or unmix. VASP then calculated the cells in r²SCAN+rVV10 at one k-point, without spin. A cell counts as relaxed if no force is over 0.15 eV/Å. A learned potential proposes how the ions follow a strain or a field, and directions in which it slides are pinned. That can leave one cell's modulus a fifth too high. The moduli are Voigt's averages, an upper bound. Neighbours are counted within 1.32 times the cation's usual distance to its three nearest anions, and their means are over the cations. The mean bond length averages each kind of bond's median. The formation energy is from the elements' crystals and molecules, whose runs had their own cutoff and k-meshes, with no correction. The electrons' responses are plain r²SCAN's. The spectrum is of independent electrons on a finer mesh, with the empty bands raised by HSE06's shift. Tauc's line is fitted where α is 30,000 to 200,000 per cm, and no gap is given where it ends well below the cells' lowest transitions. The index is at 633 nm, from ε∞ in a finite field, with that spectrum's dispersion.", "check_against_measurements": {"summary": "Against measurements on dense films and bulk glasses of oxides and oxynitrides, this method's mean error, and its root-mean-square error in a change, were: density 1% low and 5% (45 cases); Young's modulus 18% low and 21% (29 cases); index 1% high and 3% (34 cases); dielectric constant κ 3% low and 37% (76 cases); Tauc gap 13% low and 23% (31 cases, and 1 with no value). Over amorphous materials of all sorts, they were 1% high and 2% for 50 bond lengths, and 1% high and 13% for 53 coordination numbers. No formation energy or thermal conductivity was compared.", "properties": {"density": {"bar": "met", "least_change_taken_as_resolved": "12%"}, "Young's modulus": {"bar": "missed, with an error in a change of 21% (23% among films), against a bar of 11% and 64% for predicting no change", "least_change_taken_as_resolved": "26%"}, "refractive index": {"bar": "missed, with an error in a change of 4.1% among films, against a bar of 3.5% and 19% for predicting no change", "least_change_taken_as_resolved": "7%"}, "dielectric constant κ": {"bar": "missed, with an error in a change of 37% (45% among films), against a bar of 15% and 90% for predicting no change", "least_change_taken_as_resolved": "57%"}, "Tauc gap": {"bar": "missed, with an error in a change of 23%, against a bar of 9% and 39% for predicting no change", "least_change_taken_as_resolved": "26%"}, "mean bond length": {"bar": "missed, with an error in a change of 2.7% among films, against a bar of 2% and 22% for predicting no change", "least_change_taken_as_resolved": "4%"}, "mean coordination number": {"bar": "missed, with an error in a change of 13% (15% among films), against a bar of 10% and 69% for predicting no change", "least_change_taken_as_resolved": "17%"}}}, "atoms_in_the_cell": {"Hf": 18, "O": 69, "Ta": 10, "Zr": 4}, "density_g_per_cm3": 7.424, "youngs_modulus_gpa": 105.533, "mean_coordination": 5.75, "mean_bond_length_angstrom": 2.054, "formation_energy_ev_per_atom": -3.428, "bulk_modulus_gpa": 73.209, "shear_modulus_gpa": 41.887, "failures": [], "structure_from_the_learned_potential": {"cubic_cell_side_angstrom": 11.341, "positions_angstrom": {"Hf": [[1.497, 2.79, 1.873], [1.217, 9.864, 7.756], [6.12, 1.204, 9.173], [10.379, 5.597, 0.114], [7.001, 9.852, 4.921], [2.93, 9.66, 4.885], [7.217, 7.08, 6.577], [9.43, 8.814, 0.172], [5.146, 3.358, 2.936], [4.719, 3.101, 11.213], [1.714, 4.014, 10.213], [1.202, 6.105, 7.723], [4.646, 0.817, 5.984], [9.006, 10.667, 2.677], [8.783, 9.859, 7.892], [0.799, 10.962, 2.462], [1.398, 7.908, 10.302], [6.377, 0.015, 1.27]], "O": [[5.006, 11.235, 7.898], [8.507, 4.404, 0.733], [3.282, 3.386, 2.366], [11.145, 7.596, 0.123], [1.28, 0.814, 0.897], [4.17, 1.604, 9.804], [10.673, 10.285, 7.293], [9.349, 1.798, 4.992], [6.378, 2.881, 10.185], [7.989, 0.46, 8.17], [2.867, 6.902, 8.969], [1.361, 9.899, 9.857], [0.576, 2.348, 6.166], [4.391, 4.793, 7.542], [6.454, 11.299, 10.637], [8.674, 6.899, 0.09], [8.671, 10.757, 5.907], [6.883, 5.165, 5.986], [8.767, 9.128, 3.894], [1.118, 2.237, 9.414], [10.182, 2.787, 2.581], [3.804, 7.815, 4.436], [3.144, 9.188, 7.186], [10.581, 10.091, 1.385], [10.796, 5.364, 7.264], [6.63, 0.589, 5.502], [2.957, 0.268, 5.189], [4.547, 4.929, 4.323], [1.097, 9.346, 5.693], [5.384, 1.831, 1.477], [7.994, 9.784, 1.128], [0.869, 1.494, 3.391], [2.881, 7.98, 0.308], [7.055, 10.99, 3.24], [3.616, 10.65, 11.113], [5.044, 2.414, 4.704], [9.046, 8.207, 6.643], [2.221, 9.823, 3.04], [10.261, 4.452, 4.785], [10.888, 7.316, 4.635], [8.854, 2.958, 7.314], [2.022, 0.405, 8.101], [6.123, 5.773, 9.839], [3.569, 2.379, 6.909], [6.336, 2.308, 7.169], [9.256, 9.397, 9.718], [8.259, 1.137, 1.471], [4.963, 10.021, 5.563], [2.106, 6.023, 5.929], [7.258, 3.372, 3.213], [5.335, 7.266, 7.541], [0.536, 4.125, 0.585], [4.892, 8.876, 9.598], [1.836, 4.166, 8.108], [6.675, 7.9, 4.926], [5.632, 4.527, 1.207], [1.744, 6.327, 3.119], [9.859, 4.418, 9.839], [5.113, 9.883, 1.691], [0.751, 5.838, 9.947], [5.753, 7.525, 0.574], [8.17, 6.003, 8.133], [2.656, 2.63, 0.08], [10.697, 10.773, 3.889], [0.954, 3.974, 3.579], [3.687, 4.675, 10.23], [10.337, 5.842, 2.159], [0.653, 7.954, 8.287], [6.852, 9.253, 7.3]], "Ta": [[8.092, 1.338, 6.429], [4.528, 6.002, 8.878], [11.26, 5.75, 3.713], [4.464, 8.954, 0.202], [10.979, 2.692, 4.491], [9.322, 4.607, 8.093], [4.938, 9.313, 7.773], [8.481, 2.957, 1.93], [3.102, 6.171, 4.376], [1.834, 2.258, 7.545]], "Zr": [[5.476, 3.886, 6.142], [10.356, 9.203, 5.295], [6.837, 5.929, 0.294], [2.369, 0.605, 10.416]]}}, "structure_relaxed_by_dft": {"cubic_cell_side_angstrom": 11.323, "positions_angstrom": {"Hf": [[1.483, 2.803, 1.871], [1.22, 9.864, 7.737], [6.1, 1.156, 9.178], [10.371, 5.606, 0.105], [7.008, 9.815, 4.928], [2.927, 9.618, 4.862], [7.245, 7.062, 6.572], [9.417, 8.8, 0.199], [5.137, 3.348, 2.939], [4.717, 3.099, 11.186], [1.712, 4.018, 10.201], [1.179, 6.089, 7.691], [4.646, 0.807, 5.982], [8.986, 10.685, 2.671], [8.782, 9.833, 7.897], [0.801, 10.959, 2.46], [1.398, 7.9, 10.261], [6.347, 0.017, 1.294]], "O": [[4.994, 11.198, 7.889], [8.508, 4.405, 0.707], [3.265, 3.426, 2.396], [11.131, 7.592, 0.113], [1.254, 0.838, 0.896], [4.151, 1.619, 9.768], [10.656, 10.27, 7.291], [9.311, 1.799, 4.991], [6.397, 2.829, 10.191], [7.965, 0.426, 8.195], [2.849, 6.887, 8.932], [1.369, 9.897, 9.833], [0.573, 2.356, 6.157], [4.415, 4.792, 7.529], [6.364, 11.198, 10.638], [8.661, 6.899, 0.102], [8.683, 10.74, 5.914], [6.961, 5.112, 6.039], [8.757, 9.142, 3.89], [1.132, 2.244, 9.393], [10.163, 2.78, 2.574], [3.763, 7.753, 4.456], [3.116, 9.158, 7.151], [10.568, 10.082, 1.396], [10.749, 5.345, 7.26], [6.617, 0.536, 5.525], [2.982, 0.252, 5.133], [4.592, 4.903, 4.351], [1.093, 9.367, 5.672], [5.341, 1.83, 1.482], [7.973, 9.797, 1.13], [0.879, 1.503, 3.393], [2.89, 7.983, 0.275], [7.028, 10.977, 3.25], [3.591, 10.664, 11.106], [5.076, 2.382, 4.695], [9.049, 8.192, 6.624], [2.215, 9.794, 3.017], [10.239, 4.454, 4.777], [10.882, 7.331, 4.624], [8.825, 2.93, 7.343], [2.03, 0.415, 8.057], [6.113, 5.745, 9.844], [3.586, 2.394, 6.868], [6.32, 2.272, 7.171], [9.26, 9.378, 9.723], [8.223, 1.139, 1.468], [4.955, 9.957, 5.579], [2.044, 5.95, 5.865], [7.253, 3.396, 3.21], [5.341, 7.249, 7.507], [0.528, 4.133, 0.587], [4.866, 8.852, 9.547], [1.85, 4.173, 8.093], [6.684, 7.853, 4.909], [5.614, 4.516, 1.205], [1.739, 6.306, 3.063], [9.86, 4.412, 9.814], [5.076, 9.879, 1.712], [0.749, 5.836, 9.912], [5.742, 7.539, 0.565], [8.162, 6.068, 8.202], [2.656, 2.641, 0.097], [10.682, 10.79, 3.882], [0.948, 3.972, 3.582], [3.683, 4.676, 10.207], [10.307, 5.844, 2.152], [0.66, 7.951, 8.257], [6.87, 9.233, 7.266]], "Ta": [[8.077, 1.318, 6.452], [4.528, 6.009, 8.872], [11.246, 5.758, 3.702], [4.467, 8.975, 0.176], [10.951, 2.689, 4.488], [9.259, 4.616, 8.094], [4.932, 9.269, 7.697], [8.46, 2.966, 1.913], [3.086, 6.099, 4.334], [1.85, 2.274, 7.52]], "Zr": [[5.492, 3.875, 6.134], [10.35, 9.222, 5.288], [6.828, 5.937, 0.324], [2.339, 0.619, 10.393]]}}, "run_times": ["melt and quench on the learned potential PET-MAD-S 1.6 (with VASP's single points, to correct its pressure), 6 runs (97 to 101 atoms): 3,270 to 6,404 s each on 4 vCPUs (AMD EPYC, Intel Xeon).", "r²SCAN+rVV10 relaxation in VASP, 6 runs (97 to 101 atoms): 345 to 1,127 s each on 16 vCPUs (AMD EPYC, Intel Xeon).", "r²SCAN response to a field in VASP, 4 runs (97 to 101 atoms): 866 to 1,710 s each on 16 vCPUs (AMD EPYC, Intel Xeon).", "r²SCAN+rVV10 force constants in VASP, 4 runs (97 to 101 atoms): 561 to 925 s each on 16 vCPUs (AMD EPYC).", "r²SCAN+rVV10 elastic constants in VASP, 6 runs (97 to 101 atoms): 819 to 1,344 s each on 16 vCPUs (AMD EPYC, Intel Xeon).", "HSE06 levels in VASP, 4 runs (97 to 101 atoms): 314 to 415 s each on 16 vCPUs (AMD EPYC).", "r²SCAN optical spectrum in VASP, 4 runs (97 to 101 atoms): 597 to 856 s each on 16 vCPUs (AMD EPYC, Intel Xeon)."]}